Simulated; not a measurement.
{"material": "amorphous SiO₂/largely crystalline HfO₂ with an oxide layer of 50% Hg and 50% Sn", "family": "dipole layers between amorphous silica and largely crystalline hafnia", "design": {"dopant": "Hg", "codopant": "Sn", "share": 50}, "added_cations_1e14_per_cm2": {"Hg": 3.63, "Sn": 3.63}, "method": "Learned potentials made this structure. NEP89 quenched the two films, and PET-MAD relaxed them, and then, with every mass set to 25 u, melted the middle of the stack at 5000 K, held it at 3200 K for 4.5 ps, cooled it to 1400 K in 9 ps and then to 100 K, and relaxed it. r²SCAN at 500 eV (PAW, Γ point, dipole correction) then relaxed it for up to 12 steps, towards 0.12 eV/Å. Atoms tagged 0 stayed where the potentials put them, and those tagged 2 moved as one body. The undoped stacks' and crystalline oxides' values were calculated beforehand in the DFT code, with the same PAW files. A threshold shift is the vacuum step of a blank, which is the same stack with a layer of HfO₂, less this stack's.", "check_against_measurements": "This method missed its check: for six elements, differences between mean shifts were 0.32 V off, where 0.25 was allowed and predicting no change gives 0.44. That supports a large change's direction, and not its size. The other quantities are unchecked. No measured shift was compared for Hg. No measured shift was compared for Sn.", "limits": "There is no silicon channel, gate metal or fixed charge, and the layer was put at the interface by hand. The potentials have no explicit long-range electrostatics. PET-MAD's energies favour large dipoles more than r²SCAN's do, so it probably exaggerates differences between layers. The slab's free faces can set its gap. The melt's height is fixed by an assumed volume for each oxide, which the added thickness mostly repeats.", "note": "This is one small glass. Its step scatters from glass to glass by 0.6 to 1.2 V, depending on the layer, so only the mean of many is a prediction. A state's shares are as the DFT code divides it among the atoms, and another division would give other shares.", "zero_of_the_shifts": "The blank only adds HfO₂ to HfO₂, which should shift nothing, yet its vacuum step lies 0.26 ± 0.05 V from that of the stack with no layer, for an unknown cause. So the zero of these shifts is unsure by about that much, and those from the blank were mostly more negative than the measured ones.", "threshold_shift_of_all_cells_V": {"mean": -0.387, "standard_error": 0.074, "cells": 104, "mean_from_the_stack_with_no_layer": -0.126}, "r2SCAN": {"vacuum_step_hafnia_less_silica_eV": -2.347, "slab_gap_eV": 2.171, "highest_filled_state_shares": {"O": 0.88, "Si": 0.03, "Hf": 0.0, "Sn": 0.0, "Hg": 0.09}, "lowest_empty_state_shares": {"O": 0.57, "Si": 0.01, "Hf": 0.04, "Sn": 0.2, "Hg": 0.17}, "threshold_shift_V": 0.645, "largest_force_left_eV_per_angstrom": 0.104, "dopants": {"Hg": {"effective_coordination_number": 2.05, "oxygen_bond_angstrom": 2.027, "share_of_its_oxygens_on_Si": 0.43, "share_of_its_oxygens_on_Hf": 0.29}, "Sn": {"effective_coordination_number": 5.35, "oxygen_bond_angstrom": 2.054, "share_of_its_oxygens_on_Si": 0.22, "share_of_its_oxygens_on_Hf": 0.67}}, "Si_O_Si_bridges": 40, "oxygens_on_one_Si": 16, "O_O_bonds": 0}, "structure_from_the_learned_potentials": {"cell_angstrom": [10.5, 10.5, 29.0], "elements": "O O O O O Si Si Si Si O Si Si O O O O O O O O Si Si O O Si Si O O O O Si O O Si Si O O Si O O Si Si Si Si O Si O O O O O O Si Si O O O Si O O O O O Si O O O O O Si O O Hf O Hf Hf Hf Hf O O O O O O O O O O O Hf O O O O O O O O O O O O O O Hf Hf Hf O O O O O Hf Hf Hf O O O O O Hf Hf Hf Hf Hf Hf O Hf O Hf Hf O O O O O Hf Hf O O Hf O O O O Sn O O O Hg Hg O Hg O O Sn O O Sn O Sn O O Hg", "tags": "01101001111001001110010101100011110000111111101110000111000000000011100122111121112121122122212112121221121221212121121212212222112211112122211211111111111111111111", "positions_angstrom": [[1.5, 6.109, 8.485], [0.043, 2.459, 11.142], [8.651, 9.12, 10.954], [9.453, 1.032, 5.158], [7.696, 6.413, 12.911], [4.208, 8.184, 6.163], [9.647, 2.476, 5.953], [6.163, 6.836, 13.163], [10.288, 8.913, 11.085], [0.26, 8.001, 9.827], [7.902, 4.934, 9.349], [3.072, 6.487, 8.352], [7.533, 4.379, 7.854], [8.718, 3.115, 12.992], [8.498, 3.562, 5.539], [2.8, 2.696, 7.477], [2.029, 1.512, 9.657], [9.283, 5.83, 9.281], [4.84, 4.415, 11.171], [9.347, 2.106, 7.516], [7.524, 4.675, 6.268], [9.434, 3.568, 11.571], [7.769, 8.031, 7.597], [4.783, 0.541, 15.589], [6.704, 9.218, 7.626], [0.032, 6.76, 8.816], [5.371, 7.008, 11.749], [3.265, 4.152, 5.393], [8.193, 6.123, 5.883], [9.105, 8.671, 5.357], [1.224, 1.333, 11.07], [0.02, 5.468, 14.532], [8.928, 0.741, 9.667], [8.091, 1.722, 13.538], [9.963, 10.041, 5.669], [0.976, 9.902, 5.15], [5.645, 8.907, 6.442], [2.952, 1.328, 8.342], [5.424, 5.644, 13.967], [2.276, 1.57, 12.285], [5.294, 2.005, 15.105], [5.124, 5.874, 10.585], [7.971, 0.101, 10.826], [1.103, 5.238, 15.72], [6.571, 5.759, 9.794], [2.338, 2.895, 5.92], [8.162, 0.759, 12.257], [3.838, 6.518, 9.789], [5.643, 3.123, 16.364], [3.351, 7.867, 7.516], [0.69, 3.065, 5.788], [9.98, 10.101, 7.292], [4.397, 5.188, 6.031], [5.101, 10.252, 9.744], [5.798, 9.026, 8.954], [6.596, 1.89, 14.128], [5.934, 4.643, 5.828], [2.359, 10.478, 5.765], [3.961, 5.355, 7.599], [3.424, 9.337, 5.343], [2.252, 0.192, 7.397], [2.692, 1.472, 5.17], [4.458, 0.77, 8.605], [8.807, 7.499, 6.49], [10.143, 7.243, 7.353], [4.354, 6.725, 5.416], [6.397, 0.348, 10.54], [8.292, 3.741, 10.396], [4.248, 3.055, 14.447], [9.003, 0.622, 8.073], [7.481, 0.161, 7.643], [0.066, 8.063, 12.431], [4.059, 5.036, 23.421], [5.208, 3.285, 23.846], [8.364, 8.473, 19.798], [9.633, 6.451, 13.097], [0.493, 6.867, 18.549], [0.32, 10.303, 18.462], [10.458, 3.294, 23.85], [1.671, 1.513, 18.193], [6.956, 8.362, 18.369], [1.697, 3.236, 20.19], [2.766, 3.292, 23.797], [3.455, 8.647, 14.534], [5.529, 5.036, 22.032], [0.909, 6.63, 16.575], [9.512, 6.772, 20.066], [5.528, 8.538, 22.03], [10.455, 10.293, 23.845], [5.682, 6.747, 18.255], [8.013, 10.292, 23.796], [8.055, 8.541, 21.838], [5.53, 1.539, 22.027], [4.208, 10.455, 19.541], [2.764, 10.289, 23.793], [9.505, 5.309, 18.008], [8.945, 7.903, 14.903], [2.808, 1.544, 21.838], [1.735, 8.642, 18.256], [2.806, 8.543, 21.833], [5.426, 6.837, 16.26], [5.206, 10.288, 23.842], [5.203, 6.786, 23.845], [1.558, 5.026, 18.51], [4.525, 4.865, 15.494], [1.394, 10.294, 22.32], [2.888, 1.536, 19.781], [8.057, 5.04, 21.84], [10.454, 6.79, 23.846], [4.178, 6.911, 19.598], [8.012, 6.794, 23.796], [8.986, 0.963, 14.66], [6.647, 3.288, 22.32], [8.311, 1.574, 19.7], [1.397, 3.294, 22.322], [6.98, 9.84, 16.341], [6.92, 6.705, 20.204], [8.058, 1.544, 21.839], [6.952, 10.257, 20.155], [8.016, 3.292, 23.797], [3.084, 5.019, 19.663], [4.056, 8.537, 23.418], [9.307, 8.541, 23.424], [8.302, 5.105, 19.733], [6.643, 6.788, 22.321], [9.31, 5.04, 23.424], [2.762, 6.793, 23.789], [4.062, 1.538, 23.421], [1.765, 6.885, 20.2], [0.422, 3.223, 18.281], [6.645, 10.289, 22.32], [0.278, 8.543, 22.034], [4.373, 4.975, 17.89], [6.928, 3.339, 20.144], [1.667, 10.296, 20.196], [9.616, 1.493, 18.091], [9.31, 1.543, 23.425], [3.067, 8.643, 19.688], [0.28, 1.547, 22.034], [2.807, 5.038, 21.836], [1.392, 6.792, 22.317], [9.44, 3.356, 19.764], [4.176, 3.089, 19.548], [0.278, 5.042, 22.032], [9.676, 8.519, 18.19], [5.925, 10.175, 18.356], [0.696, 3.82, 16.417], [2.65, 5.246, 15.243], [6.697, 1.538, 18.309], [3.544, 3.107, 11.906], [1.772, 9.273, 15.43], [9.444, 10.312, 19.97], [8.816, 6.439, 16.376], [3.88, 9.87, 10.702], [6.07, 8.332, 13.856], [8.815, 9.759, 15.584], [4.565, 8.894, 17.56], [6.927, 5.077, 18.162], [5.777, 3.396, 18.368], [0.164, 10.075, 16.325], [5.249, 8.884, 15.586], [10.092, 5.016, 11.832], [0.604, 10.317, 11.168], [3.757, 9.266, 12.575]]}, "structure_after_r2SCAN": {"cell_angstrom": [10.5, 10.5, 29.0], "elements": "O O O O O Si Si Si Si O Si Si O O O O O O O O Si Si O O Si Si O O O O Si O O Si Si O O Si O O Si Si Si Si O Si O O O O O O Si Si O O O Si O O O O O Si O O O O O Si O O Hf O Hf Hf Hf Hf O O O O O O O O O O O Hf O O O O O O O O O O O O O O Hf Hf Hf O O O O O Hf Hf Hf O O O O O Hf Hf Hf Hf Hf Hf O Hf O Hf Hf O O O O O Hf Hf O O Hf O O O O Sn O O O Hg Hg O Hg O O Sn O O Sn O Sn O O Hg", "tags": "01101001111001001110010101100011110000111111101110000111000000000011100122111121112121122122212112121221121221212121121212212222112211112122211211111111111111111111", "positions_angstrom": [[1.5, 6.109, 8.485], [0.112, 2.524, 11.095], [8.714, 9.188, 11.072], [9.453, 1.032, 5.158], [7.924, 6.563, 12.886], [4.208, 8.184, 6.163], [9.647, 2.476, 5.953], [6.385, 6.957, 13.159], [10.354, 8.97, 11.077], [0.256, 8.06, 9.796], [7.916, 4.966, 9.338], [3.072, 6.487, 8.352], [7.533, 4.379, 7.854], [8.896, 3.252, 12.991], [8.498, 3.562, 5.539], [2.8, 2.696, 7.477], [2.086, 1.535, 9.676], [9.28, 5.878, 9.282], [4.85, 4.533, 11.318], [9.347, 2.106, 7.516], [7.524, 4.675, 6.268], [9.544, 3.663, 11.527], [7.769, 8.031, 7.597], [5.075, 0.634, 15.66], [6.704, 9.218, 7.626], [0.041, 6.787, 8.814], [5.503, 7.079, 11.782], [3.265, 4.152, 5.393], [8.193, 6.123, 5.883], [9.105, 8.671, 5.357], [1.276, 1.385, 11.072], [0.382, 5.659, 14.531], [8.967, 0.739, 9.664], [8.298, 1.847, 13.52], [9.963, 10.041, 5.669], [0.976, 9.902, 5.15], [5.645, 8.907, 6.442], [2.952, 1.328, 8.342], [5.738, 5.758, 14.032], [2.313, 1.641, 12.301], [5.567, 2.114, 15.201], [5.161, 5.944, 10.623], [8.015, 0.152, 10.846], [1.475, 5.436, 15.714], [6.577, 5.763, 9.803], [2.338, 2.895, 5.92], [8.182, 0.921, 12.226], [3.868, 6.54, 9.798], [5.955, 3.212, 16.454], [3.351, 7.867, 7.516], [0.69, 3.065, 5.788], [9.98, 10.101, 7.292], [4.397, 5.188, 6.031], [5.136, 10.278, 9.744], [5.808, 9.034, 8.964], [6.878, 2.009, 14.252], [5.934, 4.643, 5.828], [2.359, 10.478, 5.765], [3.961, 5.355, 7.599], [3.424, 9.337, 5.343], [2.252, 0.192, 7.397], [2.692, 1.472, 5.17], [4.458, 0.77, 8.605], [8.807, 7.499, 6.49], [10.143, 7.243, 7.353], [4.354, 6.725, 5.416], [6.443, 0.368, 10.527], [8.349, 3.804, 10.411], [4.514, 3.164, 14.564], [9.003, 0.622, 8.073], [7.481, 0.161, 7.643], [0.245, 8.11, 12.392], [4.663, 5.215, 23.461], [5.813, 3.464, 23.885], [8.904, 8.638, 19.838], [9.858, 6.51, 13.08], [1.009, 7.046, 18.59], [0.831, 10.478, 18.491], [11.063, 3.474, 23.889], [2.207, 1.69, 18.215], [7.483, 8.528, 18.404], [2.253, 3.413, 20.225], [3.371, 3.472, 23.836], [3.758, 8.737, 14.626], [6.134, 5.215, 22.072], [1.327, 6.826, 16.585], [10.073, 6.939, 20.139], [6.133, 8.717, 22.069], [11.06, 10.473, 23.884], [6.181, 6.914, 18.278], [8.618, 10.471, 23.835], [8.66, 8.721, 21.878], [6.134, 1.718, 22.066], [4.77, 10.668, 19.575], [3.368, 10.468, 23.832], [9.953, 5.595, 18.027], [9.243, 8.069, 14.89], [3.412, 1.724, 21.877], [2.256, 8.826, 18.255], [3.411, 8.722, 21.872], [5.82, 7.026, 16.313], [5.81, 10.467, 23.882], [5.808, 6.965, 23.884], [2.055, 5.198, 18.541], [4.865, 4.982, 15.557], [1.999, 10.474, 22.359], [3.433, 1.714, 19.816], [8.662, 5.22, 21.88], [11.059, 6.97, 23.885], [4.724, 7.083, 19.642], [8.616, 6.974, 23.835], [9.312, 1.066, 14.528], [7.252, 3.468, 22.36], [8.857, 1.758, 19.733], [2.002, 3.474, 22.361], [7.334, 10.003, 16.348], [7.483, 6.882, 20.235], [8.663, 1.723, 21.878], [7.516, 10.433, 20.181], [8.62, 3.471, 23.836], [3.594, 5.208, 19.691], [4.661, 8.716, 23.458], [9.911, 8.72, 23.463], [8.836, 5.291, 19.761], [7.248, 6.967, 22.36], [9.914, 5.22, 23.464], [3.367, 6.972, 23.828], [4.666, 1.717, 23.46], [2.33, 7.067, 20.215], [0.962, 3.372, 18.298], [7.25, 10.469, 22.359], [0.883, 8.722, 22.073], [4.86, 5.146, 17.937], [7.487, 3.504, 20.18], [2.235, 10.47, 20.219], [10.139, 1.67, 18.128], [9.915, 1.723, 23.464], [3.623, 8.832, 19.664], [0.884, 1.726, 22.073], [3.412, 5.217, 21.875], [1.997, 6.971, 22.356], [9.994, 3.558, 19.765], [4.721, 3.266, 19.602], [0.882, 5.221, 22.071], [10.209, 8.689, 18.273], [6.462, 10.334, 18.39], [1.097, 4.026, 16.447], [3.024, 5.438, 15.255], [7.246, 1.703, 18.332], [3.574, 3.159, 11.918], [2.051, 9.339, 15.478], [10.002, 10.502, 20.014], [9.251, 6.689, 16.42], [3.952, 9.909, 10.762], [6.307, 8.458, 13.857], [9.151, 9.93, 15.543], [5.046, 9.029, 17.698], [7.416, 5.222, 18.199], [6.298, 3.548, 18.412], [0.468, 10.24, 16.357], [5.567, 9.022, 15.633], [10.25, 5.096, 11.779], [0.648, 10.381, 11.171], [3.95, 9.317, 12.639]]}, "run_times": ["melt and quench of 2 cells with the learned potential PET-MAD, 64 runs (164 atoms): 2,399 to 5,592 s each on 4 vCPUs (AMD EPYC, Intel Xeon).", "r²SCAN relaxation, 123 runs (164 atoms): 128 to 1,615 s each on 16 vCPUs (AMD EPYC, Intel Xeon).", "HSE06 single point, 4 runs (164 atoms): 412 to 1,012 s each on 16 vCPUs (AMD EPYC, Intel Xeon)."]}